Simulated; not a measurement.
{"formula": "Cr2GeC", "space_group": "P6_3/mmc", "property": "relaxed structure and ground state", "method": {"name": "rev-vdW-DF2", "program": "VASP 6.6.1", "in_general": "The crystal is relaxed with density functional theory in VASP, a plane-wave PAW code, using rev-vdW-DF2, a nonlocal van der Waals functional, with spin. DFT starts from a learned potential's guess (PET-MAD or PET-OMat) where that lies near the starting structure, and from the starting structure too where the guess goes far. A few collinear magnetic orders are tried wherever a moment survives, and the relaxation keeps the starting symmetry unless such an order lowers it. All this is at 0 K, for perfectly ordered crystals, without zero-point energy, spin–orbit coupling or a Hubbard U. VASP gives the energies, forces and stresses, and our own optimiser moves the atoms and the cell, with the stress corrected for the finite cutoff.", "caveats": ["This functional's exchange is a GGA's, which makes a magnetic insulator's gap far too narrow, or closes it. In our test rev-vdW-DF2 gave NiCl₂ 1.0 eV, where HSE06 gave 4.2."]}, "notes": ["This functional's exchange is a GGA's, which makes a magnetic insulator's gap far too narrow, or closes it. In our test rev-vdW-DF2 gave NiCl₂ 1.0 eV, where HSE06 gave 4.2."], "structure": {"cell": {"a": 2.935, "c": 11.915}, "sites": [["Cr", "4f", "1/3", "2/3", 0.5861], ["Ge", "2c", "1/3", "2/3", 0.25], ["C", "2a", 0, 0, 0]], "relaxed_in": "rev-vdW-DF2", "starting_structure": "a calculated one from the Materials Project", "before_relaxation": {"space_group": "P6_3/mmc", "cell": {"a": 2.982, "c": 12.217}, "sites": [["Cr", "4f", "1/3", "2/3", 0.5888], ["Ge", "2c", "1/3", "2/3", 0.25], ["C", "2a", 0, 0, 0]]}}, "values": {"volume_Å3_per_atom": 11.11, "density_g_per_cm3": 7.05, "formation_energy_eV_per_atom": -0.12, "band_gap_eV": 0.0, "magnetic_order": "antiferromagnetic", "net_spin_moment_μB_per_formula_unit": 0.0, "largest_atomic_spin_moment_μB": 0.64}, "notes_on_the_results": {"notes": ["Relaxed Cr₂GeC: space group P6_3/mmc, 8 atoms in the primitive cell, 11.11 Å³ per atom, 7.05 g/cm³", "Neighbours: Cr has 3 C at 1.98 Å, 3 Ge at 2.59 Å and 9 Cr (3 at 2.66 and 6 at 2.93 Å). Ge has 6 Cr at 2.59 Å and 6 Ge at 2.93 Å [anticuboctahedron]. C has 6 Cr at 1.98 Å [CCr₆ octahedron, angles 84 to 96°].", "Formation energy: −0.120 eV per atom, from antiferromagnetic bcc Cr (space group Im-3m), Ge (space group Fd-3m) and graphite (space group P6_3/mmc).", "Magnetism: antiferromagnetic, with no net moment. Spins are opposed in 2/3 of the Cr–Cr pairs at 2.66 Å and in 2/3 at 2.93 Å. The spins form alternating (110) layers, 1.5 Å apart. The moments within atomic spheres, whose radii are about 0.4 of each atom's shortest bond and so grow with it, are Cr ±0.64 μB. DFT often gives a metal weak moments that the real one lacks, so these may not be real.", "This is the lowest state found from 16 collinear starts. On the structure relaxed from parallel spins, rougher runs with fewer k-points give the states these energies in meV per Cr, by the share of Cr–Cr pairs that are opposed: this order (2/3 at 2.65 Å), −7.4; all at 2.65 Å, −3.8; 1/3 at 2.65 Å (0.4 μB on Cr), −1.6; no moments, 0. With each relaxed and with the full k-points, this state lies 8.7 meV per Cr below the state without moments.", "This order strains the crystal by up to 0.2%, which is averaged out in the structure above.", "Band gap (rev-vdW-DF2): none, so it is a metal. The density of states at the Fermi level, averaged over about 0.1 eV, is 0.65 per eV per atom."]}, "run_times": {"this_calculation": ["VASP, rev-vdW-DF2 single point, 16 runs (8 atoms): from 34 s (432 k-points, light settings) to 5.2 min (363 k-points, spin-polarised, light settings) on 16 vCPUs, summing to 26 min.", "VASP, rev-vdW-DF2 single point, 6 runs (16 atoms, spin-polarised): from 3.3 min (216 k-points, light settings) to 9.4 min (392 k-points) on 32 vCPUs, summing to 28 min.", "The learned potential PET-OMat, finite-difference Hessian to precondition DFT's relaxation, 8 runs: from 7 s to 9 s (both of those: 8 atoms) on 4 vCPUs (Intel Xeon), summing to 64 s.", "VASP, rev-vdW-DF2 relaxation, 6 runs (8 atoms, 300 k-points): from 2.4 min (4 steps) to 8.7 min (spin-polarised, 7 steps) on 16 vCPUs, summing to 35 min.", "VASP, rev-vdW-DF2 relaxation, 2 runs (16 atoms, spin-polarised, 3 steps): 10 min (120 k-points) and 22 min (392 k-points) on 32 vCPUs.", "VASP, rev-vdW-DF2 single point with band energies (16 atoms, 392 k-points, bands at 149 k-points, spin-polarised): 17 min on 32 vCPUs (Intel Xeon).", "Together these used 58 vCPU-hours."]}}